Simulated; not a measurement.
{"material": "Zn0.67Mg0.33O with Sr on 4.17% of the cation sites, stress-free", "series": ["Zn0.67Mg0.33O with 2 X on cation sites, in a cell of 48 formula units, stress-free: the element X changes", "Zn0.67Mg0.33O with n Sr on cation sites, in a cell of 48 formula units, stress-free: the number n changes"], "method": "Plane-wave PAW DFT in our DFT code, with static nuclei, in a neutral periodic cell of 48 formula units, Zn30Mg16Sr2O48. Structures were searched with the learned potential PET-MAD, which also proposed the steps, and relaxed on r²SCAN+rVV10's forces at the k-point (¼, ¼, ¼). Values in r²SCAN, PBEsol and LDA are each relaxed again in that functional, on its own lattice, and HSE06's are single points on the r²SCAN+rVV10 structures. Energies, gaps and charges are taken on four k-points that include Γ, after a search for lower electronic states, which also tries spin in the main method, and in the others if the gap is narrow. A gap is between the last filled and the first empty level there, a defect's included. The smooth cutoff is centred at 570 eV, or 510 eV in HSE06. The cell's size and c/a are free, and it keeps its hexagonal or cubic shape. The cations are in one fixed quasi-random arrangement. Coordinations are Hoppe's effective ones, with their weighted bond lengths. The layered structure is the wurtzite's own cell, relaxed with each column's mean buckling held at zero, so it needn't be a minimum. Rock salt and zinc blende have a quasi-random arrangement of their own. Two cells' levels are lined up by the mean electrostatic potential at their O atoms. There is no vibrational, surface or interface energy.", "known_errors": ["The checks against measurements give mean differences, for r²SCAN+rVV10 unless another method is named. Our marks were set beforehand. A value's is in brackets, and changes between compositions or stresses have to be within 50% of their size, with 80% going the right way.", "The lattice constant a, against AlScN and GaScN films: 0.8% off on 13 values (mark 1%); the changes are 31% off; 9 of 9 go the right way. This met our marks.", "The ratio c/a, against AlScN, AlBN, GaScN and ZnMgO films: 0.9% off on 20 values (mark 1.5%); the changes are 33% off; 12 of 12 go the right way. This met our marks.", "The HSE06 gap, against AlScN, AlBN, AlYN and ZnMgO films: 12% off on 13 values (mark 10%); the changes are 39% off; 7 of 8 go the right way. This missed our marks.", "The dopant's share past which rock salt is lower than wurtzite, against where it first appears in films: 33% off on 4 values (mark 25%). This missed our marks. It's 49% against 35 to 40% in AlScN, 37% against 58% in ZnMgO, and 19% against 30% in AlCrN.", "Other dopants weren't checked, nor the effects of vacancies or strain.", "VASP's r²SCAN+rVV10 differs by 1% on 7 energies (of 339 meV per formula unit on average).", "In undoped crystals, on 33 energies (of 350 meV per formula unit on average), the differences from the RPA are 3% for r²SCAN+rVV10, 5% for r²SCAN, 9% for PBEsol, 6% for LDA and 4% for HSE06.", "A doped cell's stress-free phases are searched twice, the second time harder. So a lower form may remain.", "Another quasi-random arrangement of the dopants changed 36 energies between phases by 5% on average, and 27 meV per formula unit at most."], "energy_over_the_wurtzite_phase_meV_per_formula_unit": {"layered hexagonal (held flat)": {"r²SCAN+rVV10": 56.1, "r²SCAN": 66.8, "PBEsol": 64.4, "LDA": 60.0, "HSE06": 78.8, "methods_agree_on_the_sign": "yes"}, "rock salt": {"r²SCAN+rVV10": 34.2, "r²SCAN": 82.5, "PBEsol": 83.4, "LDA": 62.3, "HSE06": 131.6, "methods_agree_on_the_sign": "yes"}, "zinc blende": {"r²SCAN+rVV10": 28.9, "r²SCAN": 29.2, "PBEsol": 25.5, "LDA": 24.7, "HSE06": 33.4, "methods_agree_on_the_sign": "yes"}}, "lowest_of_these": {"r²SCAN+rVV10": "wurtzite", "r²SCAN": "wurtzite", "PBEsol": "wurtzite", "LDA": "wurtzite", "HSE06": "wurtzite"}, "changes": {"from": "ZnO with Mg on 33.3% of the cation sites, stress-free", "the layered hexagonal (held flat) phase's energy over the wurtzite phase's, in meV per formula unit": {"r²SCAN+rVV10": 13.9, "r²SCAN": 13.1, "PBEsol": 9.1, "LDA": 10.1, "HSE06": 11.4, "methods_agree_on_the_sign": "yes"}, "the rock salt phase's energy over the wurtzite phase's, in meV per formula unit": {"r²SCAN+rVV10": 18.7, "r²SCAN": 17.5, "PBEsol": 10.5, "LDA": 11.5, "HSE06": 15.0, "methods_agree_on_the_sign": "yes"}, "the zinc blende phase's energy over the wurtzite phase's, in meV per formula unit": {"r²SCAN+rVV10": 0.5, "r²SCAN": 0.4, "PBEsol": 0.9, "LDA": 0.9, "HSE06": -0.2, "methods_agree_on_the_sign": "too close to tell"}, "the wurtzite phase's gap, in eV": {"r²SCAN+rVV10": 0.08, "r²SCAN": 0.08, "PBEsol": 0.09, "LDA": 0.09, "HSE06": 0.05, "methods_agree_on_the_sign": "yes"}, "the wurtzite phase's last filled and first empty levels, in eV": {"HSE06": [-0.11, -0.06]}}, "phases": {"wurtzite": {"search": "PET-MAD relaxed 51 starts, of which 51 kept this phase, and r²SCAN+rVV10 refined 2.", "r²SCAN+rVV10": {"a_A": 3.272, "c_A": 5.175, "c_over_a": 1.582, "mean_u": 0.3853, "least_and_most_buckling_of_a_column_A": [0.38, 0.64], "volume_per_cation_site_A3": 23.99, "by_element": {"Zn": {"coordination": 4.0, "bond_A": 1.975, "bader_charge_e": 1.27}, "Mg": {"coordination": 4.0, "bond_A": 1.966, "bader_charge_e": 1.73}, "Sr": {"coordination": 4.1, "bond_A": 2.318, "bader_charge_e": 1.53}, "O": {"coordination": 3.9, "bond_A": 1.975, "bader_charge_e": -1.44}}}, "r²SCAN": {"a_A": 3.28, "c_A": 5.195}, "PBEsol": {"a_A": 3.277, "c_A": 5.195}, "LDA": {"a_A": 3.237, "c_A": 5.132}, "gap_eV": {"r²SCAN+rVV10": 2.11, "r²SCAN": 2.15, "PBEsol": 1.57, "LDA": 1.68, "HSE06": 3.39}}, "layered hexagonal (held flat)": {"r²SCAN+rVV10": {"a_A": 3.469, "c_A": 4.388, "c_over_a": 1.265, "mean_u": 0.5, "least_and_most_buckling_of_a_column_A": [0.0, 0.0], "volume_per_cation_site_A3": 22.86, "by_element": {"Zn": {"coordination": 4.5, "bond_A": 2.038, "bader_charge_e": 1.29}, "Mg": {"coordination": 4.7, "bond_A": 2.036, "bader_charge_e": 1.74}, "Sr": {"coordination": 5.0, "bond_A": 2.315, "bader_charge_e": 1.5}, "O": {"coordination": 4.5, "bond_A": 2.042, "bader_charge_e": -1.45}}}, "r²SCAN": {"a_A": 3.476, "c_A": 4.404}, "PBEsol": {"a_A": 3.473, "c_A": 4.411}, "LDA": {"a_A": 3.434, "c_A": 4.349}, "gap_eV": {"r²SCAN+rVV10": 1.93, "r²SCAN": 1.97, "PBEsol": 1.39, "LDA": 1.5, "HSE06": 3.18}, "last_filled_and_first_empty_levels'_shifts_from_the_wurtzite_phase_eV": {"HSE06": [0.3, 0.1]}}, "rock salt": {"search": "PET-MAD relaxed 51 starts, of which 51 kept this phase, and r²SCAN+rVV10 refined 2.", "r²SCAN+rVV10": {"a_A": 4.28, "volume_per_cation_site_A3": 19.59, "by_element": {"Zn": {"coordination": 5.9, "bond_A": 2.137, "bader_charge_e": 1.31}, "Mg": {"coordination": 5.9, "bond_A": 2.109, "bader_charge_e": 1.75}, "Sr": {"coordination": 6.0, "bond_A": 2.328, "bader_charge_e": 1.5}, "O": {"coordination": 5.8, "bond_A": 2.131, "bader_charge_e": -1.47}}}, "r²SCAN": {"a_A": 4.292}, "PBEsol": {"a_A": 4.291}, "LDA": {"a_A": 4.238}, "gap_eV": {"r²SCAN+rVV10": 2.32, "r²SCAN": 2.31, "PBEsol": 1.6, "LDA": 1.82, "HSE06": 3.47}, "last_filled_and_first_empty_levels'_shifts_from_the_wurtzite_phase_eV": {"HSE06": [0.37, 0.46]}}, "zinc blende": {"search": "PET-MAD relaxed 51 starts, of which 51 kept this phase, and r²SCAN+rVV10 refined 2.", "r²SCAN+rVV10": {"a_A": 4.578, "volume_per_cation_site_A3": 23.98, "by_element": {"Zn": {"coordination": 4.0, "bond_A": 1.975, "bader_charge_e": 1.26}, "Mg": {"coordination": 4.0, "bond_A": 1.962, "bader_charge_e": 1.73}, "Sr": {"coordination": 4.0, "bond_A": 2.316, "bader_charge_e": 1.53}, "O": {"coordination": 3.9, "bond_A": 1.974, "bader_charge_e": -1.43}}}, "r²SCAN": {"a_A": 4.59}, "PBEsol": {"a_A": 4.589}, "LDA": {"a_A": 4.532}, "gap_eV": {"r²SCAN+rVV10": 2.0, "r²SCAN": 2.04, "PBEsol": 1.46, "LDA": 1.57, "HSE06": 3.27}, "last_filled_and_first_empty_levels'_shifts_from_the_wurtzite_phase_eV": {"HSE06": [0.02, -0.1]}}}, "r²SCAN+rVV10_structure_of_the_wurtzite_phase": {"cell_A": [[9.816, 0.0, 0.0], [0.0, 11.334, 0.0], [0.0, 0.0, 10.35]], "fractional_positions": {"Zn": "0.9998 0.9991 0.9995; 0.1703 0.2462 0.9987; 0.0036 0.1623 0.2463; 0.0017 0.9973 0.4957; 0.1654 0.2508 0.5012; 0.0040 0.1567 0.7496; 0.1746 0.4145 0.7545; 0.1740 0.9220 0.2493; 0.0069 0.5004 0.5048; 0.0058 0.6714 0.7564; 0.1720 0.9206 0.7521; 0.3381 0.1697 0.2543; 0.5000 0.4184 0.2498; 0.5019 0.2520 0.5027; 0.3363 0.5008 0.0040; 0.4982 0.7510 0.0008; 0.5003 0.9169 0.2477; 0.4992 0.7506 0.4983; 0.4943 0.9153 0.7515; 0.8320 0.2449 0.0076; 0.6601 0.1664 0.2500; 0.6651 0.9972 0.4990; 0.8344 0.2392 0.4909; 0.6626 0.1567 0.7489; 0.6637 0.5011 0.0090; 0.8247 0.9227 0.2480; 0.6627 0.5047 0.4919; 0.8297 0.7514 0.5142; 0.6568 0.6711 0.7500; 0.8346 0.9210 0.7474", "Mg": "0.1700 0.4079 0.2490; 0.0027 0.4948 0.0047; 0.1731 0.7544 0.9914; 0.1701 0.7537 0.5141; 0.3338 0.0033 0.0015; 0.5007 0.2522 0.9976; 0.3343 0.0011 0.4973; 0.3344 0.1676 0.7478; 0.4922 0.4196 0.7500; 0.3377 0.6700 0.2510; 0.3323 0.4998 0.4990; 0.3358 0.6629 0.7506; 0.6667 0.0002 0.9970; 0.8327 0.4089 0.2524; 0.8274 0.7541 0.9860; 0.6603 0.6726 0.2472", "Sr": "0.9960 0.6763 0.2489; 0.8272 0.4084 0.7403", "O": "0.9998 0.9954 0.1922; 0.1704 0.2438 0.1904; 0.0052 0.1632 0.4377; 0.1682 0.4154 0.4398; 0.0045 0.9928 0.6872; 0.1656 0.2486 0.6937; 0.9999 0.1670 0.9419; 0.1703 0.4145 0.9462; 0.0020 0.4783 0.1924; 0.1935 0.7644 0.1785; 0.0008 0.6708 0.4744; 0.1697 0.9148 0.4417; 0.0240 0.5102 0.6950; 0.1736 0.7535 0.7041; 0.0008 0.6663 0.9555; 0.1688 0.9221 0.9420; 0.3380 0.0067 0.1921; 0.4997 0.2544 0.1883; 0.3346 0.1685 0.4462; 0.4976 0.4162 0.4407; 0.3346 0.0038 0.6882; 0.5023 0.2525 0.6959; 0.3373 0.1670 0.9381; 0.5011 0.4178 0.9411; 0.3315 0.5021 0.1965; 0.4976 0.7519 0.1915; 0.3295 0.6669 0.4432; 0.4985 0.9165 0.4396; 0.3319 0.4999 0.6887; 0.4933 0.7531 0.6890; 0.3357 0.6644 0.9397; 0.4985 0.9179 0.9430; 0.6611 0.0048 0.1872; 0.8320 0.2425 0.1993; 0.6617 0.1637 0.4405; 0.8347 0.4145 0.4514; 0.6619 0.9920 0.6903; 0.8336 0.2124 0.6777; 0.6656 0.1667 0.9409; 0.8310 0.4143 0.9674; 0.6692 0.5032 0.2021; 0.8029 0.7671 0.1728; 0.6690 0.6720 0.4379; 0.8329 0.9148 0.4413; 0.6372 0.5146 0.6791; 0.8318 0.7492 0.7066; 0.6622 0.6643 0.9410; 0.8331 0.9217 0.9375"}}, "run_times": ["one phase's search with PET-MAD, and its r²SCAN+rVV10 relaxations in our DFT code, 6 runs (96 atoms): 77 to 220 s each on 8 vCPUs (AMD EPYC 9755, Intel Xeon).", "one route's r²SCAN+rVV10 relaxations and elastic bands in our DFT code, with starts and steps from PET-MAD (96 atoms): 578 s on 8 vCPUs (AMD EPYC 9755).", "r²SCAN+rVV10 single points in our DFT code, with a search for lower electronic states and Bader charges (96 atoms): 742 s on 8 vCPUs (AMD EPYC 9755).", "the phases, bands and saddle relaxed again in r²SCAN, in our DFT code, with steps from PET-MAD (96 atoms): 569 s on 8 vCPUs (AMD EPYC 9755).", "r²SCAN single points in our DFT code, with a search for lower electronic states (96 atoms): 148 s on 8 vCPUs (AMD EPYC 9755).", "the phases, bands and saddle relaxed again in PBEsol, in our DFT code, with steps from PET-MAD (96 atoms): 290 s on 8 vCPUs (AMD EPYC 9755).", "PBEsol single points in our DFT code, with a search for lower electronic states (96 atoms): 99 s on 8 vCPUs (AMD EPYC 9755).", "the phases, bands and saddle relaxed again in LDA, in our DFT code, with steps from PET-MAD (96 atoms): 318 s on 8 vCPUs (AMD EPYC 9755).", "LDA single points in our DFT code, with a search for lower electronic states (96 atoms): 86 s on 8 vCPUs (AMD EPYC 9755).", "HSE06 single points in our DFT code, with a search for lower electronic states (96 atoms): 42 s on one H100."]}